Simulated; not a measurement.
{"formula": "ZrTa2Ga2", "space_group": "P4/mbm", "property": "relaxed structure and formation energy", "method": {"name": "r²SCAN", "program": "dft", "known_error": "On alloys and other crystals with few anions or none in our tests, it missed measured formation enthalpies by 0.05 eV per atom and volumes by 1.5% on average. Its competing phases and elements may have used any of our builds. Put on one zero, their energies agreed within 0.13 meV per atom in nine of ten, but about one magnetic run in fifty ended in another state."}, "notes": ["A learned potential took the relaxation's first steps, and DFT finished it. No distortion of lower symmetry was looked for, except any that an order of spins or orbitals brings, so the crystal may be unstable against one.", "The values with spin–orbit coupling rest on a further run, with no atom moved. All the others leave it out.", "The hull is built from a list of measured and predicted phases of these elements, in the same method. Most of those were relaxed by a learned potential and then loosely by DFT, which in a few left the potential's cell as it was.", "In our tests the cohesive energies of 22 transition metals missed by 0.4 eV per atom on average, and a compound carries its elements' errors in proportion.", "The states at the Fermi level are averaged over about 0.1 eV.", "The formation energy is relative to ω-Zr (lower in r²SCAN than its usual form), bcc Ta and α-Ga.", "Our list of phases has no other structure of this formula, so none was compared."], "structure": {"cell": {"a": 7.076, "c": 3.482}, "sites": [["Zr", "2a", 0, 0, 0], ["Ta", "4h", 0.1743, 0.6743, 0.5], ["Ga", "4g", 0.3761, 0.8761, 0]], "relaxed_in": "r²SCAN", "before_relaxation": {"source": "a calculated one from the Open Quantum Materials Database", "space_group": "P4/mbm", "cell": {"a": 7.113, "c": 3.503}, "sites": [["Zr", "2a", 0, 0, 0], ["Ta", "4h", 0.1743, 0.6743, 0.5], ["Ga", "4g", 0.3757, 0.8757, 0]]}}, "values": {"formation_energy_eV_per_atom": -0.37, "energy_above_hull_meV_per_atom": 110, "cohesive_energy_eV_per_atom": 5.83, "band_gap_eV": 0.0, "states_at_fermi_level_per_eV_per_atom": 0.54, "unenhanced_sommerfeld_coefficient_mJ_per_K2_per_mol_of_atoms": 1.27, "density_g_per_cm3": 11.29, "volume_Å3_per_atom": 17.43, "magnetic_order": "none", "formation_energy_with_spin_orbit_eV_per_atom": -0.371, "band_gap_with_spin_orbit_eV": 0.0, "states_at_fermi_level_with_spin_orbit_per_eV_per_atom": 0.54, "dimensions_of_bonding": 3, "is_polar": false, "nearest_neighbours_Å": {"Ga–Ga": 2.48, "Ta–Ga": 2.67, "Zr–Ga": 2.8}, "neighbours": {"Zr": "4 Ga at 2.80 Å, 8 Ta at 3.14 Å and 2 Zr at 3.48 Å", "Ta": "6 Ga (2 at 2.67 and 4 at 2.76 Å), 4 Zr at 3.14 Å and 3 Ta (2 at 3.48 and 1 at 3.49 Å)", "Ga": "1 Ga at 2.48 Å, 6 Ta (2 at 2.67 and 4 at 2.76 Å) and 2 Zr at 2.80 Å"}, "lowest_mixture_of_other_formulas": [{"formula": "Zr2Ta3Ga4", "space_group": "P2_1/c", "share_of_atoms": 0.9, "formation_energy_eV_per_atom": -0.532, "structure_is_by_analogy": true}, {"formula": "Ta", "space_group": "P-42_1m", "share_of_atoms": 0.1, "formation_energy_eV_per_atom": -0.01, "lies_below_the_elements_reference": true, "structure_is_from": "the Materials Project"}], "energy_above_that_mixture_meV_per_atom": 110}, "notes_on_the_results": {"notes": ["No lower state came from starting with parallel or opposed spins."]}, "run_times": {"relaxation_and_ground_state": ["The learned potential PET-MAD, first guess at the structure, which DFT may not use (10 atoms): 13 s on 4 vCPUs (AMD EPYC).", "r²SCAN single point, 10 runs: from 19 s (10 atoms, 72 k-points, spin-polarised) to 49 s (20 atoms, 96 k-points, spin-polarised, light settings) on 4 vCPUs (Intel Xeon), summing to 5.2 min.", "r²SCAN single point, 2 runs (20 atoms, spin-polarised, light settings): 17 s (90 k-points) and 18 s (96 k-points) on 16 vCPUs (Intel Xeon).", "r²SCAN relaxation (10 atoms, 216 k-points, 5 steps): 29 s on 4 vCPUs (Intel Xeon).", "r²SCAN relaxation (10 atoms, 504 k-points, 4 steps): 20 s on 16 vCPUs (Intel Xeon).", "r²SCAN single point with band energies (10 atoms, 252 k-points, bands at 148 k-points): 9 s on 16 vCPUs (Intel Xeon).", "r²SCAN single point with density of states (10 atoms, 108 k-points, 864-point k-mesh for the density of states): 27 s on 4 vCPUs (Intel Xeon).", "r²SCAN+SOC single point with density of states (10 atoms, 108 k-points, 864-point k-mesh for the density of states): 11 s on 16 vCPUs (AMD EPYC).", "Together these used 45 vCPU-minutes."]}}